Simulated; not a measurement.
{"formula": "Tl2AgUS4", "space_group": "P2/m", "property": "magnetic ground state among collinear orders", "method": {"name": "r²SCAN+rVV10", "program": "dft", "known_error": "On compounds of Ce, Yb and the actinides in our tests, it told rightly whether a magnet has a net moment or is an antiferromagnet in 29 of 41, and gave moments to 30 of 43 that have no magnetic order. Its competing phases and elements may have used any of our builds. Put on one zero, their energies agreed within 0.13 meV per atom in nine of ten, but about one magnetic run in fifty ended in another state."}, "notes": ["The moments are spins alone, and a site's is that within a sphere whose radius is about 0.4 of its atom's shortest bond.", "A label such as S1 counts that element's sites, in the structure's order.", "The values with spin–orbit coupling rest on a further run, with no atom moved and the spins started along c. All the others leave it out. A small change in an actinide's spin doesn't show that the coupling matters little.", "A partly filled 5f shell has several states in r²SCAN, and a calculation can end in one that is up to 0.1 eV per atom above the lowest, with another gap and another ranking of the magnetic orders.", "The moments on uranium are the spins alone, without the orbital moment, which opposes the spin and is usually as large or larger. The real moments on uranium, and their order, may be quite different, or they may vanish.", "r²SCAN puts the filled 5f levels of uranium too high and the empty ones too low, so the real gap may be much wider than r²SCAN's."], "caution": "Some of these results are doubtful; see the notes after them.", "structure": {"cell": {"a": 6.39, "b": 4.068, "c": 7.823, "beta": 107.14}, "sites": [["Tl", "1a", 0, 0, 0], ["Tl", "1e", 0.5, 0.5, 0], ["Ag", "1f", 0, 0.5, 0.5], ["U", "1g", 0.5, 0, 0.5], ["S", "2m", 0.2576, 0, 0.7058], ["S", "2n", 0.2743, 0.5, 0.302]], "relaxed_in": "r²SCAN+rVV10", "starting_structure": "a calculated one from the Alexandria database"}, "values": {"magnetic_order": "ferromagnetic", "kind_of_order_is_decided_in_this_method": false, "net_moment_μB_per_formula_unit": 1.0, "magnetisation_T": 0.06, "site_moments_μB": {"U": 1.2, "S1": -0.07, "S2": -0.06}, "with_spin_orbit": {"sizes_of_spin_moments_μB": {"U": 1.09}, "net_spin_moment_μB_per_formula_unit": 0.92}, "without_it_on_the_same_k_points": {"sizes_of_spin_moments_μB": {"U": 1.2}, "net_spin_moment_μB_per_formula_unit": 1.0}, "list_of_orders": [{"order": "spins opposed in all of the U–U pairs at 4.07 Å, all at 6.39 Å and none at 7.82 Å", "energy_meV_per_magnetic_atom": -7.6}, {"order": "spins opposed in all of the U–U pairs at 4.07 Å, none at 6.39 Å and all at 7.82 Å", "energy_meV_per_magnetic_atom": -6.3}, {"order": "spins opposed in all of the U–U pairs at 4.07 Å, none at 6.39 Å and none at 7.82 Å", "energy_meV_per_magnetic_atom": -5.6}, {"order": "spins opposed in none of the U–U pairs at 4.07 Å, none at 6.39 Å and all at 7.82 Å", "energy_meV_per_magnetic_atom": -4.5}, {"order": "parallel spins", "energy_meV_per_magnetic_atom": 0}]}, "ground_state": {"method": "r²SCAN+rVV10", "program": "dft", "energy_above_hull_meV_per_atom": 18}, "notes_on_the_results": {"notes": ["By their coarse meshes of k-points, the list's energies can be several meV off.", "The magnetic order is undecided, since the states that were compared may fill their orbitals differently. The values are for the one that ends lowest.", "This is the lowest state found from nine collinear starts. The list's distances and energies, per U, are from rougher runs with fewer k-points, on the structure relaxed from parallel spins. With the two compared states relaxed and with the full k-points, the best other state lies 141 meV per U higher. The list leaves out further states, from −3.9 up.", "The list has an opposed order 7.6 meV per U below parallel spins, and no final run has, so they probably reached different fillings of the orbitals. So the order is in doubt, and the final runs' difference needn't be a coupling of the spins."]}}